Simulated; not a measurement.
{"formula": "ZnVAs2O7", "space_group": "P2_1/c", "property": "orbital make-up of the electronic states", "method": {"name": "r²SCAN+U (U = 1 eV on V), with Löwdin's projections of the states", "program": "our DFT code", "known_error": "In our tests on eleven compounds of Cr to Ni, VASP's U, which acts on other orbitals than our DFT code's, gave the d states 1 to 9 points more of the valence edge, in one made the lowest empty state another band's, and moved the d states' centre up by up to 0.4 eV and the anion's p down by up to 0.6 in the five where those were compared, while another choice of orbitals often changes a share by 10 to 60% of itself."}, "notes": ["Our DFT code projects the states on free atoms' orbitals, made orthogonal by Löwdin's method, and our own script averages over energy, so counts and shares are approximate.", "A shell's centre is the mean energy of the middle 80% of its filled states, over all its element's atoms, and its marks are the means around their 10% and 90% points. Its count includes its share of the bonds, so a formally empty shell has one too.", "What a shell has below the lowest energy that is counted, as in the 2s bands of N, O and F, is left out, so its count can be short.", "In our tests against measurement (in arXiv:1505.05245 and arXiv:2007.11150), r²SCAN put the d states of Zn and Cd 1.6 to 3.2 eV too high.", "Energies are from the valence-band top, and states are counted down to −12 eV, or −17 for Zn 3d and As 4s. A shell may have gaps between its marks, so its centre is a mean and needn't be a level. Weight in a distant band can pull a mark far out, and the centre too.", "The U lowers the filled states of the shell that it acts on and raises the empty ones, so these figures depend on its size.", "The shares of the highest filled and the lowest empty state are means over any states that are degenerate with them. Those within 0.3 eV can differ, since a flatter band nearby can outweigh that state.", "The rest of the states lies in shells that aren't named, such as most elements' outer s, or in no orbital, as between the atoms. Most metals' empty p shells aren't projected on, so their neighbours' counts and shares take in part of that weight.", "The remaining notes are on the crystal's structure and ground state.", "r²SCAN+U can choose the wrong magnetic order, or give one to a crystal that really has none.", "A U can give moments to a compound with one d electron that really has none, as it does the metal SrVO₃, and VO₂, whose ions really pair."], "caution": "The crystal's structure or ground state is in some doubt; see the notes after the results.", "values": {"filled_shells": {"Zn 3d": {"electrons_per_atom": 9.9, "centre_eV": -5.32, "lower_mark_eV": -6.3, "upper_mark_eV": -3.2}, "V 3d": {"electrons_per_atom": 3.0, "centre_eV": -3.18, "lower_mark_eV": -6.3, "upper_mark_eV": -0.1}, "As 4s": {"electrons_per_atom": 1.0, "centre_eV": -8.15, "lower_mark_eV": -11.0, "upper_mark_eV": -1.0}, "As 4p": {"electrons_per_atom": 1.4, "centre_eV": -5.34, "lower_mark_eV": -7.5, "upper_mark_eV": -1.5}, "O 2p": {"electrons_per_atom": 5.0, "centre_eV": -3.82, "lower_mark_eV": -7.3, "upper_mark_eV": -1.7}}, "shares_within_0.3_eV_of_the_valence_band_top_percent": {"V 3d": 68, "O 2p": 24, "As 4p": 3, "As 4s": 2, "the rest": 4}, "shares_within_0.3_eV_of_the_conduction_band_bottom_percent": {"V 3d": 70, "O 2p": 21, "As 4p": 3, "As 4s": 1, "the rest": 6}, "shares_of_the_highest_filled_state_percent": {"V 3d": 66, "O 2p": 25, "As 4p": 4, "As 4s": 2, "Zn 3d": 1, "the rest": 3}, "shares_of_the_lowest_empty_state_percent": {"V 3d": 68, "O 2p": 18, "As 4p": 7, "the rest": 7}, "other_spins_edge_below_the_valence_band_top_eV": 0.63, "other_spins_edge_above_the_conduction_band_bottom_eV": 0.59, "top_and_bottom_have_opposite_spins": false}, "structure": {"cell": {"a": 7.893, "b": 7.854, "c": 10.849, "beta": 122.56}, "sites": [["Zn", "4e", 0.2397, 0.0502, 0.1026], ["V", "4e", 0.3048, 0.0617, 0.7106], ["As", "4e", 0.0373, 0.7079, 0.7331], ["As", "4e", 0.449, 0.6945, 0.03], ["O", "4e", 0.0328, 0.5496, 0.6262], ["O", "4e", 0.1429, 0.6175, 0.2134], ["O", "4e", 0.1962, 0.2202, 0.8023], ["O", "4e", 0.1738, 0.6622, 0.9179], ["O", "4e", 0.2418, 0.2011, 0.5795], ["O", "4e", 0.4455, 0.6, 0.6066], ["O", "4e", 0.4838, 0.5776, 0.18]], "relaxed_in": "r²SCAN+U (U = 1 eV on V)", "starting_structure": "a calculated one from the Materials Project"}, "ground_state": {"method": "r²SCAN+U", "program": "our DFT code", "energy_above_hull_meV_per_atom": 60, "magnetic_order": "ferromagnetic", "kind_of_order_is_decided_in_this_method": false}, "notes_on_the_results": {"notes": ["The remaining notes are on the crystal's structure and ground state.", "The magnetic order is undecided, since the lowest states are too close to rank with confidence.", "The electrons with a U may settle in several states, and this is the lowest that a search found in this cell."]}, "run_times": {"this_property": ["Our DFT code, r²SCAN+U single point with density of states (44 atoms, 48 k-points, 336-point k-mesh for the density of states, spin-polarised): 12 min on 16 vCPUs (Intel Xeon)."]}}